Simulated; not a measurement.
{"formula": "Ca2LaNi2", "space_group": "C2/c", "property": "orbital make-up of the electronic states", "method": {"name": "r²SCAN, with Löwdin's projections of the states", "program": "our DFT code", "known_error": "In our tests on 61 crystals, our DFT code and VASP agreed within 0.05 eV on a centre and 1 point on a share nine times in ten, but another choice of orbitals often changes a share by 10 to 60% of itself, and typically moves a centre by 0.1 eV, or by 0.3 for an early metal's d and 0.7 for a metal's p."}, "notes": ["Our DFT code projects the states on free atoms' orbitals, made orthogonal by Löwdin's method, and our own script averages over energy, so counts and shares are approximate.", "A shell's centre is the mean energy of the middle 80% of its filled states, over all its element's atoms, and its marks are the means around their 10% and 90% points. Its count includes its share of the bonds, so a formally empty shell has one too.", "Energies are from the Fermi level, and states are counted down to −12 eV, or −17 for La 5d. A shell may have gaps between its marks, so its centre is a mean and needn't be a level. Weight in a distant band can pull a mark far out, and the centre too.", "Densities of states are of both spins, and are converged to about 5%, except beside narrow peaks and in dips. Those at the Fermi level are averaged over about 0.1 eV, so beside a steep edge they take in its tail.", "The rest of the states lies in shells that aren't named, such as most elements' outer s, or in no orbital, as between the atoms. Most metals' empty p shells aren't projected on, so their neighbours' counts and shares take in part of that weight.", "The empty d shell of Ca is projected on for the shares, and not for the counts.", "The d shells of Ca and La are wide enough to take in part of the neighbours' states, so their weight in the filled states and at the Fermi level can be too high.", "The f shell of La is empty in the free atom, so its count is mixed in from other states, and its weight in the filled states and at the Fermi level depends much on the projection."], "values": {"filled_shells": {"La 5d": {"electrons_per_atom": 2.6, "centre_eV": -1.59, "lower_mark_eV": -3.2, "upper_mark_eV": -0.3}, "La 4f": {"electrons_per_atom": 0.2, "centre_eV": -1.39, "lower_mark_eV": -2.5, "upper_mark_eV": -0.4}, "Ni 3d": {"electrons_per_atom": 9.0, "centre_eV": -1.67, "lower_mark_eV": -2.4, "upper_mark_eV": -0.8}}, "states_at_the_fermi_level_per_eV_per_atom": 0.7, "mean_states_per_eV_per_atom_in_ranges_from_the_fermi_level": {"−1.5 to 0 eV": 1.47, "−0.3 to 0 eV": 0.74, "0 to 0.3 eV": 0.7, "0 to 1.5 eV": 0.98}, "shares_at_the_fermi_level_percent": {"La 5d": 27, "Ca 3d": 24, "Ni 3d": 22, "La 4f": 2, "the rest": 25}, "states_at_the_fermi_level_per_eV_per_atom_of_its_element": {"Ca 3d": 0.42, "La 5d": 0.94, "La 4f": 0.06, "Ni 3d": 0.4}}, "structure": {"cell": {"a": 13.425, "b": 5.93, "c": 7.264, "beta": 116.82}, "sites": [["Ca", "8f", 0.2001, 0.0849, 0.2868], ["La", "4e", 0, 0.6396, 0.25], ["Ni", "8f", 0.0366, 0.1509, 0.4341]], "relaxed_in": "r²SCAN", "starting_structure": "a calculated one from the Alexandria database"}, "ground_state": {"method": "r²SCAN", "program": "our DFT code", "energy_above_hull_meV_per_atom": 88, "magnetic_order": "none"}, "notes_on_the_results": {"notes": ["Within 1.5 eV of the Fermi level the density of states, per eV and atom and averaged over about 0.1 eV, is highest (2.38) at −1.45 eV. It stays above half of that from −2.63 to −0.68 eV, which reaches beyond those 1.5 eV. Within 1.5 eV of the Fermi level it is lowest (0.55) at +0.35 eV."]}, "run_times": {"this_property": ["Our DFT code, r²SCAN single point with density of states, 2 runs (10 atoms, 294 k-points, 1,690-point k-mesh for the density of states): 62 to 80 s each on 16 vCPUs (AMD EPYC).", "Of these, the runs added for the analysis of the shells (methods run: r²SCAN) used 21 vCPU-minutes.", "Of these, the runs added for the analysis of the Fermi level (methods run: r²SCAN) used 17 vCPU-minutes.", "A calculation may also rest on runs that weren't added for it."]}}